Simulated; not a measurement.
{"formula": "TaMnIrZn", "space_group": "I-4m2", "property": "Bader charges", "method": {"name": "r²SCAN, with Bader's analysis of the density", "program": "our DFT code", "known_error": "In our tests on over 100 crystals, our DFT code's and VASP's mean charges of an element differed by 0.01 e in the median, and by about 0.3 e at most, in perchlorates, where our DFT code's match a calculation with all the electrons."}, "notes": ["A Bader charge is not an oxidation state: in a salt it's usually smaller, and in an alloy it also counts how the atoms share the space.", "Our own script averages the atoms' charges, and gives any maximum of the density on a bond between two like atoms of a non-metal or metalloid to those atoms.", "Electrons between the atoms, as in an electride, count as an atom's unless the density has a maximum there.", "The values leave out spin–orbit coupling.", "The remaining notes are on the crystal's structure and ground state.", "r²SCAN can give a metal moments that are too large, or that the real one lacks, and can choose the wrong order."], "values": {"mean_charges_e": {"Ta": 1.17, "Mn": 0.42, "Ir": -1.73, "Zn": 0.14}, "mean_basin_volumes_Å3": {"Ta": 13.9, "Mn": 11.9, "Ir": 21.6, "Zn": 12.0}}, "structure": {"cell": {"a": 4.46, "c": 5.967}, "sites": [["Ta", "2a", 0, 0, 0], ["Mn", "2c", 0, 0.5, 0.25], ["Ir", "2d", 0, 0.5, 0.75], ["Zn", "2b", 0, 0, 0.5]], "relaxed_in": "r²SCAN", "starting_structure": "a calculated one from the Open Quantum Materials Database"}, "ground_state": {"method": "r²SCAN", "program": "our DFT code", "energy_above_hull_meV_per_atom": 61, "magnetic_order": "antiferromagnetic"}, "notes_on_the_results": {"notes": ["The remaining notes are on the crystal's structure and ground state.", "The crystal's relaxation began in space group F-43m with 4 atoms in the primitive cell, and didn't keep that symmetry."]}, "run_times": {"this_property": ["Our DFT code, r²SCAN single point with Bader charges (16 atoms, 1,024 k-points, spin-polarised): 84 s on 16 vCPUs (Intel Xeon)."]}}